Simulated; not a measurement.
{"formula": "NaGaTe2", "space_group": "I4/mcm", "property": "band gap under pressure", "method": {"name": "r²SCAN+rVV10, from cells of slightly less and more volume with the shape and atoms relaxed, at 0 K", "program": "dft", "known_error": "In our tests of r²SCAN on nine mostly stiff crystals without moments, the gap's dE/d ln V was on average 1.0 eV from the measured one and its dE/dP 7 meV per GPa, though a soft crystal's error per GPa can be many times that."}, "notes": ["The slopes leave out spin–orbit coupling, which can change them."], "caution": "The crystal's structure or ground state is in some doubt; see the notes after the results.", "structure": {"cell": {"a": 8.159, "c": 6.807}, "sites": [["Na", "4a", 0, 0, 0.25], ["Ga", "4b", 0, 0.5, 0.25], ["Te", "8h", 0.1755, 0.6755, 0]], "relaxed_in": "r²SCAN+rVV10", "starting_structure": "a calculated one from the Materials Project"}, "values": {"gap_slope_with_pressure_meV_per_GPa": -81.6, "gap_slope_with_log_volume_eV": 2.14, "least_direct_gap_slope_with_log_volume_eV": 1.77, "hydrostatic_bulk_modulus_GPa": 26.2}, "ground_state": {"method": "r²SCAN+rVV10", "program": "dft", "energy_above_hull_meV_per_atom": 0, "band_gap_eV": 0.48, "band_gap_with_spin_orbit_eV": 0.4, "magnetic_order": "none"}, "notes_on_the_results": {"notes": ["With 2% less and more volume (steps of 0.02 in ln V), and the shape and atoms relaxed, the pressure changes by +0.55 and −0.50 GPa, which is a bulk modulus of 26.2 GPa. Each 1% of volume changes a by 0.39% and c by 0.22%.", "The r²SCAN+rVV10 gap changes by −43 meV when squeezed and by +43 meV when stretched, so dE/d ln V is 2.14 eV and dE/dP is −81.6 meV per GPa.", "The least direct gap changes by −35 meV when squeezed and by +36 meV when stretched, so its dE/d ln V is 1.77 eV and its dE/dP is −67.7 meV per GPa.", "The remaining notes are on the crystal's structure and ground state.", "An estimate puts this formula's other structure higher. It rests on a stored DFT result in the DFT code's r²SCAN, shifted by a fit to the scale of the DFT code's r²SCAN+rVV10. Only the shift depends on a structure that a learned potential relaxed.", "In r²SCAN+rVV10, a gap as narrow as this crystal's is often half the real one, or less."]}, "run_times": {"this_property": ["r²SCAN+rVV10 relaxation in a fixed cell, 5 runs (8 atoms, 192 k-points): from 6 s (1 step) to 10 s (3 steps) on 16 vCPUs (AMD EPYC), summing to 42 s.", "r²SCAN+rVV10 single point with band energies, 3 runs (8 atoms, 5×5×5 k-mesh, bands at 39 k-points): 13 to 14 s each on 4 vCPUs (AMD EPYC), summing to 40 s.", "Together these used 14 vCPU-minutes."]}}